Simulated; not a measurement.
{"formula": "Ba8PdAu2N", "space_group": "Cmmm", "property": "orbital make-up of the electronic states", "method": {"name": "r²SCAN, with Löwdin's projections of the states", "program": "our DFT code", "known_error": "In our tests on 61 crystals, our DFT code and VASP agreed within 0.05 eV on a centre and 1 point on a share nine times in ten, but another choice of orbitals often changes a share by 10 to 60% of itself, and typically moves a centre by 0.1 eV, or by 0.3 for an early metal's d and 0.7 for a metal's p."}, "notes": ["Our DFT code projects the states on free atoms' orbitals, made orthogonal by Löwdin's method, and our own script averages over energy, so counts and shares are approximate.", "A shell's centre is the mean energy of the middle 80% of its filled states, over all its element's atoms, and its marks are the means around their 10% and 90% points. Its count includes its share of the bonds, so a formally empty shell has one too.", "What a shell has below the lowest energy that is counted, as in the 2s bands of N, O and F, is left out, so its count can be short.", "Energies are from the Fermi level, and states are counted down to −12 eV, or −17 for Ba 5p. A shell may have gaps between its marks, so its centre is a mean and needn't be a level. Weight in a distant band can pull a mark far out, and the centre too.", "Densities of states are of both spins, and are converged to about 5%, except beside narrow peaks and in dips. Those at the Fermi level are averaged over about 0.1 eV, so beside a steep edge they take in its tail.", "The rest of the states lies in shells that aren't named, such as most elements' outer s, or in no orbital, as between the atoms. Most metals' empty p shells aren't projected on, so their neighbours' counts and shares take in part of that weight.", "The empty d shell of Ba is projected on for the shares, and not for the counts.", "The d shell of Ba is wide enough to take in part of the neighbours' states, so its weight at the Fermi level can be too high.", "These states are calculated without spin–orbit coupling, which would split Au 5d and Ba 5p."], "values": {"filled_shells": {"Ba 5p": {"electrons_per_atom": 6.0, "centre_eV": -14.4, "lower_mark_eV": -14.7, "upper_mark_eV": -14.1}, "Pd 4d": {"electrons_per_atom": 9.7, "centre_eV": -3.01, "lower_mark_eV": -3.1, "upper_mark_eV": -2.9}, "Au 5d": {"electrons_per_atom": 9.8, "centre_eV": -4.82, "lower_mark_eV": -4.9, "upper_mark_eV": -4.7}, "N 2p": {"electrons_per_atom": 4.8, "centre_eV": -1.96, "lower_mark_eV": -2.1, "upper_mark_eV": -1.5}}, "states_at_the_fermi_level_per_eV_per_atom": 0.72, "mean_states_per_eV_per_atom_in_ranges_from_the_fermi_level": {"−1.5 to 0 eV": 0.5, "−0.3 to 0 eV": 0.44, "0 to 0.3 eV": 0.77, "0 to 1.5 eV": 1.28}, "shares_at_the_fermi_level_percent": {"Ba 5d": 67, "N 2p": 2, "Pd 4d": 1, "Au 5d": 1, "the rest": 30}, "states_at_the_fermi_level_per_eV_per_atom_of_its_element": {"Ba 5d": 0.72, "Pd 4d": 0.059, "Au 5d": 0.022, "N 2p": 0.2}}, "structure": {"cell": {"a": 10.587, "b": 10.724, "c": 9.091}, "sites": [["Ba", "4i", 0, 0.299, 0], ["Ba", "4j", 0, 0.2601, 0.5], ["Ba", "8o", 0.1854, 0, 0.2742], ["Pd", "2a", 0, 0, 0], ["Au", "4l", 0, 0.5, 0.2697], ["N", "2d", 0, 0, 0.5]], "relaxed_in": "r²SCAN", "starting_structure": "a calculated one from the Alexandria database"}, "ground_state": {"method": "r²SCAN", "program": "our DFT code", "energy_above_hull_meV_per_atom": 45, "magnetic_order": "none"}, "notes_on_the_results": {"notes": ["Within 1.5 eV of the Fermi level the density of states, per eV and atom and averaged over about 0.1 eV, is highest (1.74) at +1.00 eV. Unaveraged, it is under 0.002, as in a gap or a very light band, from about −1.73 to −1.28 eV.", "The remaining notes are on the crystal's structure and ground state.", "The crystal's relaxation began in space group P2/m with 12 atoms in the primitive cell, and ended within 0.03 Å of the higher symmetry of space group Cmmm."]}, "run_times": {"this_property": ["Our DFT code, r²SCAN single point with density of states, 2 runs (12 atoms, 100 k-points, 648-point k-mesh for the density of states): 73 to 80 s each on 16 vCPUs (AMD EPYC).", "Of these, the runs added for the analysis of the shells (methods run: r²SCAN) used 19 vCPU-minutes.", "Of these, the runs added for the analysis of the Fermi level (methods run: r²SCAN) used 21 vCPU-minutes.", "A calculation may also rest on runs that weren't added for it."]}}